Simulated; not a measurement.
{"formula": "Fe3RhN", "space_group": "Pm-3m", "property": "band gap", "method": {"name": "HSE06, without phonons or spin–orbit coupling", "program": "dft", "known_error": "In our tests HSE06 left no gap in two magnets that are measured to have one of about 1 eV or more."}, "notes": ["The calculation keeps the crystal's symmetry, so it could miss a gap that needs orbitals or charges to order, or atoms to pair.", "Spin–orbit coupling, which is left out, can open a gap in a partly filled 4d or 5d shell.", "The remaining notes are on the crystal's structure and ground state.", "r²SCAN can give a metal moments that are too large, or that the real one lacks, and can choose the wrong order."], "caution": "Some of these results are doubtful; see the notes after them.", "structure": {"cell": {"a": 3.837}, "sites": [["Fe", "3c", 0, 0.5, 0.5], ["Rh", "1a", 0, 0, 0], ["N", "1b", 0.5, 0.5, 0.5]], "relaxed_in": "r²SCAN", "starting_structure": "a calculated one from the Materials Project"}, "values": {"band_gap_eV": 0.0}, "ground_state": {"method": "r²SCAN", "program": "dft", "energy_above_hull_meV_per_atom": 42, "band_gap_eV": 0.0, "magnetic_order": "ferromagnetic"}, "notes_on_the_results": {"notes": ["It isn't counted as a half-metal in HSE06: the majority spin has a gap of 0.13 eV, but the Fermi level lies at or beyond its lower edge.", "HSE06's state is the lower of two that were found with the d or f orbitals filled differently, by 9 meV per atom.", "The remaining notes are on the crystal's structure and ground state.", "The ground state leaves out spin–orbit coupling, which is strong on Rh, and can change or remove the moments, and with them the order and any gap."]}, "run_times": {"this_property": ["HSE06 single point with band energies, 2 runs (5 atoms, 256 k-points, bands at 6 k-points, spin-polarised): 2.3 to 5.6 min each on 16 vCPUs (AMD EPYC).", "PBEsol+U single point, 2 runs (5 atoms, 54 k-points, spin-polarised): 2 to 6 s each on 4 vCPUs (AMD EPYC).", "PBEsol+U search for the lowest filling of the orbitals (5 atoms, 54 k-points, spin-polarised, light settings): 48 s on 4 vCPUs (AMD EPYC).", "Together these used 2.2 vCPU-hours."]}}